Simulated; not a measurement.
{"property": "how strain changes a point defect's energies", "host": "B2 NiAl", "formula": "NiAl", "defect": "Cr on a site of Al", "symbol": "Cr_Al", "method": "Plane-wave PAW DFT, in a supercell of 128 sites with 6×6×6 k-points, Methfessel–Paxton smearing of 0.2 eV and the defect's own symmetry, at 0 K and without vibrations, dispersion or spin–orbit coupling. It started on that site and was rattled and relaxed, and no other site was searched. PBEsol relaxed the atoms to 0.005 eV/Å without strain, and to 0.01 at each strain of the series. r²SCAN and RPBE each moved the atoms again, without strain. Each method has its own lattice and elastic constants, and its cutoff's middle is 390 eV in PBEsol, 570 eV in r²SCAN and 390 eV in RPBE. Each relaxed cell was searched for lower electronic states of that symmetry. A strained one starts from the unstrained structure and magnetic order, so another form may come lower under strain. Dipoles come from the stress less the perfect supercell's, averaged over the defect's own symmetry.", "known_error": "On about 4×4×4 k-points the main method (PBEsol, or RPBE in Fe, Co and Ni) missed 63 measured volumes of solutes and vacancies in elemental metals by just over 25% of their mean size on average, with every clear sign right, which narrowly fails a mark that was set beforehand. It was worst in iron and for both vacancies that were checked, whose contractions came out about twice the measured ones. No compound was checked. The series' departures from straight lines depend on the k-mesh, and are unsure.", "definitions": "Strain and stress are positive in tension. The conventional cell's a lies along x and its b in the plane of x and y, and tensors are listed as xx, yy, zz, yz, xz and xy. The elastic dipole is minus the formation energy's slope in the strain, with the atoms' chemical potentials fixed. The relaxation volume is that energy's slope in the pressure, where 1 Å³ is 6.24 meV/GPa. It's the crystal's change of volume at a fixed number of sites. An atom's listed neighbours are only its nearest, and may leave out bonds that are over about a tenth longer. Under biaxial strain the crystal is a film on the named plane with a free face, and under uniaxial stress a bar along the named direction with free sides, both by linear elasticity.", "notes": [], "host_crystal": {"space_group": "Pm-3m", "a_b_c_Å": {"PBEsol": [2.862, 2.862, 2.862], "r²SCAN": [2.864, 2.864, 2.864], "RPBE": [2.916, 2.916, 2.916]}, "volume_per_atom_Å3": {"PBEsol": 11.72, "r²SCAN": 11.74, "RPBE": 12.4}, "bulk_modulus_GPa": {"PBEsol": 173, "r²SCAN": 176, "RPBE": 149}, "elastic_constants_in_PBEsol_GPa": {"C11": 225, "C12": 147, "C44": 128}}, "structure_in_PBEsol": {"point_group_within_0.04_Å": "m-3m", "in_words": "One Cr has 8 Ni at 2.49 Å, and lies on a site of Al, which in the perfect crystal has 8 neighbours at a mean 2.48 Å. The largest moments, in μB, are 2.43 on Cr, 0.11 on Ni, 0.11 on Ni and 0.11 on Ni.", "nearest_atoms_Å": ["Cr 0.00 0.00 0.00", "Ni -1.44 -1.44 -1.44", "Ni -1.44 -1.44 1.44", "Ni 1.44 -1.44 -1.44", "Ni 1.44 -1.44 1.44", "Ni -1.44 1.44 -1.44", "Ni 1.44 1.44 -1.44", "Ni -1.44 1.44 1.44", "Ni 1.44 1.44 1.44"]}, "change_in_the_cell's_moment_μB": {"PBEsol": 3.0, "r²SCAN": 3.8, "RPBE": 3.3}, "guest's_moment_μB": {"PBEsol": 2.4, "r²SCAN": 3.0, "RPBE": 2.8}, "Bader_charges_and_volumes_in_PBEsol": "Cr +0.58 e and 10.8 Å³; the perfect host's Al +1.74 e and 6.2 Å³; the perfect host's Ni -1.74 e and 17.2 Å³", "elastic_dipole_eV": {"PBEsol": [0.1, 0.1, 0.1, 0.0, 0.0, 0.0], "r²SCAN": [1.5, 1.5, 1.5, 0.0, 0.0, 0.0], "RPBE": [1.0, 1.0, 1.0, 0.0, 0.0, 0.0]}, "relaxation_volume_Å3": {"PBEsol": 0.1, "r²SCAN": 1.4, "RPBE": 1.0}, "slopes_of_the_formation_energy": {"meV_per_%_of_biaxial_strain": {"(0 0 1)": {"PBEsol": -1, "r²SCAN": -11, "RPBE": -7}}, "meV_per_%_of_strain_under_uniaxial_stress": {"[1 0 0]": {"PBEsol": 0, "r²SCAN": -3, "RPBE": -2}}}, "agreement_of_the_methods": "Each of the defect's volumes and slopes has 3 methods. Of the 2 that aren't close to zero, they agree on every sign, and their range is a median 93% of the largest size.", "series_in_PBEsol": {"hydrostatic_pressure": {"volume_change_%": [-1.5, 0.0, 1.5], "pressure_GPa": [2.68, 0.0, -2.5], "defect": {"change_in_formation_energy_meV": [2, 0, -2], "mean_distance_from_Cr_to_its_8_nearest_Ni_Å": [2.48, 2.493, 2.505]}}, "biaxial_strain_on_(0 0 1)": {"strain_%": [-2.0, -1.0, 0.0, 1.0, 2.0], "stress_GPa": [-3.42, -1.75, 0.0, 1.86, 3.87], "volume_change_per_unit_strain": 0.69, "defect": {"change_in_formation_energy_meV": [-10, -1, 0, -2, -8], "mean_distance_from_Cr_to_its_8_nearest_Ni_Å": [2.483, 2.487, 2.493, 2.499, 2.507]}}, "uniaxial_stress_along_[1 0 0]": {"strain_%": [-1.0, 0.0, 1.0], "stress_GPa": [-1.16, 0.0, 1.02], "volume_change_per_unit_strain": 0.21, "defect": {"change_in_formation_energy_meV": [-0.0, 0, -1], "mean_distance_from_Cr_to_its_8_nearest_Ni_Å": [2.491, 2.493, 2.495]}}}, "run_times": ["PBEsol relaxation, in the DFT code (128 atoms): 103 s on 32 vCPUs (Intel Xeon).", "PBEsol relaxation and search for lower states of the perfect supercell, in the DFT code (128 atoms): 56 s on 32 vCPUs (AMD EPYC).", "PBEsol relaxation and search for lower states, in the DFT code (128 atoms): 199 s on 32 vCPUs (Intel Xeon).", "PBEsol relaxations and searches for lower states under strain of the perfect supercell, in the DFT code, 3 runs (128 atoms): 116 to 393 s each on 32 vCPUs (AMD EPYC).", "PBEsol relaxations and searches for lower states under strain, in the DFT code, 3 runs (128 atoms): 215 to 1,108 s each on 32 vCPUs (AMD EPYC, Intel Xeon).", "r²SCAN relaxation and search for lower states of the perfect supercell, in the DFT code (128 atoms): 123 s on 32 vCPUs (AMD EPYC).", "r²SCAN relaxation and search for lower states, in the DFT code (128 atoms): 388 s on 32 vCPUs (Intel Xeon).", "RPBE relaxation and search for lower states of the perfect supercell, in the DFT code (128 atoms): 76 s on 32 vCPUs (AMD EPYC).", "RPBE relaxation and search for lower states, in the DFT code (128 atoms): 154 s on 32 vCPUs (AMD EPYC)."]}